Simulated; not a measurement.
{"formula": "Sr3(PO4)2", "space_group": "R-3m", "property": "point defect", "of": {"defect": "Cl on O's site", "site": ["O", "6c", 0, 0, 0.3294]}, "method": {"name": "HSE06 supercell at one k-point, with the atoms held where r²SCAN left them after a search in PBEsol, and corrected for its size", "program": "VASP 6.6.1, with our DFT code for the band gap and the permittivities, and pydefect 0.10.1 for the correction", "known_error": "Twenty donors' levels were 0.13 eV from measured ones on average, but the eight deeper than 0.1 eV were 0.3 off and the worst 1.2."}, "notes": ["Charges from +1 to −1 were calculated, in a supercell of 78 atoms whose images lie 10.6 Å apart. There, at one mean-value k-point, away from Γ, VASP relaxed twelve defect structures with PBEsol, and then, with r²SCAN, the best at each charge that the defect held. A relaxation stops, often at its first step in the second functional, once it is predicted to gain under 4 meV more in the first or 8 meV in the second, and that gain is counted. One that runs out of steps may have up to 50 meV left. The size correction (after Kumagai and Oba) uses a static permittivity of 8.3 to 19.8 by axis. Of two sites it is on the one that is lowest at a charge of +1, by 0.30 eV in PBEsol. Its other charges were started only there, and on another site its levels may differ.", "Only the nearest neighbours are listed, so longer bonds may be left out.", "The remaining notes are on the crystal's structure and ground state.", "The gap in r²SCAN is typically 20 to 30% too narrow, by our tests."], "caution": "Some of these results are doubtful; see the notes after them.", "structure": {"cell": {"a": 5.391, "c": 19.821}, "sites": [["Sr", "3a", 0, 0, 0], ["Sr", "6c", 0, 0, 0.2066], ["P", "6c", 0, 0, 0.4067], ["O", "6c", 0, 0, 0.3294], ["O", "18h", 0.156, 0.844, 0.5668]], "relaxed_in": "r²SCAN", "starting_structure": "a measured one from the Crystallography Open Database"}, "values": {"host_band_gap_eV": 7.44, "stable_charges": [1, -1], "transition_levels": [{"charges": "+1/-1", "above_valence_band_eV": 4.72, "below_conduction_band_eV": 2.72}]}, "ground_state": {"method": "r²SCAN", "program": "our DFT code", "energy_above_hull_meV_per_atom": 0, "magnetic_order": "none"}, "notes_on_the_results": {"notes": ["VASP then ran HSE06 on three of the defect's structures and on the perfect cell, with the atoms held. Those are the states that were stable in r²SCAN or might become so, and the hybrid hasn't tested any other charge. The valence-band top is the perfect cell's highest level, moved by r²SCAN's step from its k-point to the true top, and the gap of 7.4 eV is HSE06's by our DFT code.", "As the Fermi level rises through the gap, the defect's charge goes from +1 to −1. (+1/−1) lies 4.72 eV above the valence-band top and 2.72 eV below the conduction-band bottom. It takes more than one electron at once (negative U), and there the charge 0 lies 0.26 eV higher.", "Counting from the valence-band top, the study from r²SCAN's energies, in the same gap, has (+1/−1) at 4.73 eV.", "At a charge of +1, it has 1 P at 2.06 Å and 1 Sr at 2.64 Å, where O had 1 P at 1.53 Å and 1 Sr at 2.44 Å. At a charge of −1, it has 4 Sr at 2.63 to 2.98 Å, 6 O at 2.87 to 3.10 Å and 1 P at 2.97 Å, where O had 1 P at 1.53 Å, 4 Sr at 2.44 to 3.11 Å and 6 O at 2.52 to 3.12 Å, and one P atom has moved 1.3 Å away from the defect's site.", "At a charge of +1, HSE06 leaves a force of 0.7 eV/Å, net of any in the perfect cell, on an atom, so that state might gain up to some tenths of an eV by relaxing.", "HSE06 often makes so wide a gap too narrow, by a few tenths of an eV or, in the widest, by over 2 eV, so levels may lie further from one edge or both than is given, and one just inside the true gap may be missed."]}, "run_times": {"this_property": ["Our DFT code, r²SCAN single point (13 atoms, 108 k-points): 6 s on 4 vCPUs (AMD EPYC).", "Our DFT code, HSE06 single point with band energies (13 atoms, 36 k-points, bands at 3 k-points): 30 s on 16 vCPUs (AMD EPYC).", "Our DFT code, r²SCAN single point with band energies (13 atoms, 128 k-points, bands at 4 k-points): 10 s on 4 vCPUs (AMD EPYC).", "Our DFT code, r²SCAN DFPT Γ-point phonons, permittivity and Born charges with their ground state (13 atoms, 108 k-points, further k-points of its own for the field's response): 18 s on 16 vCPUs (AMD EPYC).", "pydefect, finite-size charge corrections, 13 runs: 2 to 3 s each on 4 vCPUs (AMD EPYC), summing to 30 s.", "Its runs, timed or not, include those on the perfect crystal, and the semilocal search for the defect's structures."]}}